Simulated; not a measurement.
{"formula": "Tc2N", "space_group": "P6_3/mmc", "property": "plasma frequency and Fermi velocity", "method": {"name": "r²SCAN", "program": "The DFT code and BoltzTraP2 26.3.1", "known_error": "In our tests on 28 metals, its plasma frequencies missed the measured ones by 13% in the median and were mostly too high, most of all in the magnets Fe and FeSn, at 1.7 and 2.6 times the measured."}, "notes": ["BoltzTraP2 interpolated the bands from 612 irreducible k-points. The sums over the Fermi surface are at 300 K, without spin–orbit coupling. The plasma frequency is Drude's, unscreened. All electrons are taken to have one mean free path λ, which isn't calculated. Correlations that make electrons heavier are left out."], "structure": {"cell": {"a": 2.82, "c": 9.696}, "sites": [["Tc", "4f", "1/3", "2/3", 0.6075], ["N", "2c", "1/3", "2/3", 0.25]], "relaxed_in": "r²SCAN", "starting_structure": "a calculated one from the Materials Project"}, "values": {"plasma_frequency_eV": 5.37, "rms_fermi_velocity_1e5_m_per_s": 5.09, "resistivity_times_mean_free_path_1e-16_ohm_m2": 9.19, "lowest_plasma_frequency_eV": 5.36, "highest_plasma_frequency_eV": 5.39, "resistivity_times_mean_free_path_along_best_axis_1e-16_ohm_m2": 9.14, "resistivity_times_mean_free_path_along_worst_axis_1e-16_ohm_m2": 9.28}, "ground_state": {"method": "r²SCAN", "program": "dft", "energy_above_hull_meV_per_atom": 0, "magnetic_order": "none"}, "notes_on_the_results": {"notes": ["The plasma frequency is 5.36 eV in the ab plane and 5.39 along c, with a root mean square of 5.37. On their own k-mesh, these sums have 0.47 states per eV and atom at the Fermi level.", "The resistivity times λ is 9.14 × 10⁻¹⁶ Ω m² in the ab plane and 9.28 along c, with a harmonic mean of 9.19."]}, "run_times": {"this_property": ["r²SCAN single point with band energies, 5 runs (6 atoms, 784 k-points): from 6 s (bands at 90 k-points) to 24 s (bands at 612 k-points) on 4 vCPUs, summing to 63 s.", "BoltzTraP2, band interpolation and Boltzmann transport, 3 runs (6 atoms, 7 bands): from 10 s (224 irreducible k-points) to 11 s (90 irreducible k-points) on 4 vCPUs (AMD EPYC), summing to 31 s.", "Together these used 6.3 vCPU-minutes."]}}